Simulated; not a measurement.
{"formula": "CaHgO2", "space_group": "R-3m", "property": "electric field gradients and quadrupole couplings", "method": {"name": "r²SCAN", "program": "dft", "known_error": "These runs use's own PAW data, which differ from the ground state's."}, "notes": ["The gradients are for atoms at rest. Vzz is the tensor's principal value of largest size. A coupling is the size of eQVzz/h, for the isotope's tabulated quadrupole moment Q (Stone, IAEA, INDC(NDS)-0833, 2021).", "Spin–orbit coupling is left out, which can move the gradients at and beside Hg. In our tests it moved some heavy elements' by next to nothing, and Bi's in Bi₂Se₃ by over half.", "We haven't compared a gradient at Hg with measurement, so the known error doesn't cover it.", "The remaining notes are on the crystal's structure and ground state.", "The gap in r²SCAN is typically 20 to 30% too narrow, by our tests."], "structure": {"cell": {"a": 3.575, "c": 18.699}, "sites": [["Ca", "3a", 0, 0, 0], ["Hg", "3b", 0, 0, 0.5], ["O", "6c", 0, 0, 0.3949]], "relaxed_in": "r²SCAN", "starting_structure": "a calculated one from the Materials Project"}, "values": {"sites": {"Ca": {"Vzz_1e21_V_per_m2": 2.39, "asymmetry": 0.0, "isotope": "43Ca", "quadrupole_coupling_size_MHz": 2.36, "highest_NQR_line_MHz": 0.506}, "Hg": {"Vzz_1e21_V_per_m2": -78.5, "asymmetry": 0.0, "Vzz_axis": "along c (towards a neighbouring O)", "isotope": "201Hg", "quadrupole_coupling_size_MHz": 735, "highest_NQR_line_MHz": 367}, "O": {"Vzz_1e21_V_per_m2": 13.4, "asymmetry": 0.0, "isotope": "17O", "quadrupole_coupling_size_MHz": 8.27, "highest_NQR_line_MHz": 2.48}}}, "ground_state": {"method": "r²SCAN", "program": "dft", "energy_above_hull_meV_per_atom": 0, "magnetic_order": "none"}, "run_times": {"this_property": ["r²SCAN single point with electric field gradients (4 atoms, 578 k-points): 11 s on 4 vCPUs (Intel Xeon)."]}}